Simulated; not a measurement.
{"fragment": "SiH4", "formula": "SiH4", "covered_by": "F*, 14 in the cell, or 13.6 a nm²", "face": "Ir(111)", "about": "Part of a network of reactions for the thermal atomic layer deposition of Ir on itself. The slab was cut from the crystal at rev-vdW-DF2's lattice (a = 3.859 Å), and is 11.1 Å thick, with its lowest 67% of atoms held. In rev-vdW-DF2's tests of this slab with Cl, CO and an adatom, a finer k-mesh than the energies' moved an energy of adsorption by up to 0.02 eV (1.0%), a wider cell (where the site was the same) by 0.05 eV (2.3%), and more held layers by 0.06 eV (2.9%), where the percentages are of those energies' mean size.", "method": "Plane-wave PAW DFT in our DFT code. rev-vdW-DF2 made the structures and vibrations, from starts that learned potentials proposed, and r²SCAN+rVV10, optB88-vdW and RPBE are single points on those structures. optB88-vdW is close kin to rev-vdW-DF2, so their agreement shows little. RPBE has no dispersion, so it binds large fragments too weakly, to the slab and to each other. A star marks what is adsorbed. Energies are electronic, with no zero-point energy unless they say so. PET-MAD ran with D3 dispersion. The slab is Ir96, with its lowest 64 atoms held, in a cell of 1.03 nm² by 32.5 Å, with a dipole correction. Its k-mesh is 2×2 shifted for structures and 3×3 shifted for energies, which are extrapolated from a Gaussian smearing of 0.2 eV. Each energy had a search for lower electronic states. rev-vdW-DF2's also tested for a magnet, and the other methods have spin only where it found one. In a bond or a structure the slab's atoms are marked (s) and the layer's (l), and z is from the slab's highest atom under the layer alone. Atoms count as bonded within 1.22 times the sum of their covalent radii plus 0.1 Å, and hollows of different stacking aren't told apart. Wavenumbers are with the slab held still, so by the reduced mass the stretch of a bond to one of its atoms is too low, by up to about half where that atom is much the lighter. The layer is held still too, so the stretch of a heavy atom's bond to one of its light atoms can be several times too low. The layer's copies are spectators, and whatever the equation names is added to them. Every structure has that same count, which stay whole on the slab but are arranged anew, and its energy is taken against the layer alone, as its own search arranged it, which needn't be the lowest way. What is added can squeeze the spectators into the rest of a small cell, which can cost more than on a wide face at this coverage. Only a metal atom that is added, bare or in a complex, may bond to spectators, and not if one of its ligands is their like. Any other bond to one counts as another species, and so as another step. Whether such a layer would form, or last at a process's temperature, isn't tested here.", "the_layer_alone_in_rev-vdW-DF2": {"copies_by_their_bonds": {"F to 1 Ir": 14}}, "known_errors": ["Against 9 binding energies of H, O and small molecules on Ru, Rh and Ir, derived from measurements, the mean absolute error was 0.33 eV (29% of the mean size) in rev-vdW-DF2, 0.49 (43%) in r²SCAN+rVV10, 0.33 (29%) in optB88-vdW and 0.29 (25%) in RPBE. In rev-vdW-DF2, all of them were too strong. RPBE's error is mostly that of NH₃ and two alkanes, which it binds too weakly or not at all. In rev-vdW-DF2, 7 differences between them of over 0.2 eV (0.61 on average) were 25% off, and 100% had the right sign. So rev-vdW-DF2 missed our pass mark (0.2 eV and 25%, with differences under 50% off and 85% right in sign). Trends between faces are barely tested. No measured case had a halogen, a precursor or a large ligand, or was on Mo or a compound.", "That check is of clean faces. Among spectators only two values were checked, water's binding among O on Ru and CO's barrier to burning among O on Rh (with 0.44 of a layer, against the measured 0.5), and the mean absolute error was 0.18 eV (20% of the mean size) in rev-vdW-DF2, 0.33 (37%) in r²SCAN+rVV10, 0.18 (21%) in optB88-vdW and 0.27 (30%) in RPBE. These are too few for a pass.", "A lower arrangement may exist. A fragment that is no step's reactant has seldom had such a start.", "Of 161 random states and tops on covered faces, a search twice as long from another seed found one lower by over 0.1 eV for 29 (18%), by 1.12 eV at most, and only a higher one for 25. It found one for 1 of the 2 that had none.", "In 14 random cases with no spin in the narrower cells, VASP's r²SCAN+rVV10 gave the saddles' heights over their two ends within 0.008 eV of this program's on average (1.0% of their mean size), and 0.04 eV at worst."], "search": "The learned potential PET-MAD relaxed 56 starts, and then 32 changes to the lowest. The starts brought the free molecule down onto the layer or into a hole in it, so a lower form may lie behind a barrier. Some were set aside, as it bonded to a spectator (7 starts); a spectator rose out of contact with the slab (1 start). Another learned potential relaxed the lowest again. DFT relaxed 3 of the proposed structures.", "reaction": "SiH4(g) → SiH4*", "its_energy_eV": {"covered": {"rev-vdW-DF2": -1.42, "r²SCAN+rVV10": -1.65, "optB88-vdW": -1.49, "RPBE": -0.56, "range": "1.09 eV, 85% of their mean size (0.23 eV without RPBE)", "signs": "agree"}}, "entrance": "PET-MAD pressed the molecule through the layer onto the slab and lifted it off in several ways, and DFT relaxed only the highest point of the lowest one or two, with the height of its centre held and springs that keep its bonds from stretching far, which can raise it. A point whose layer then moved by over 0.8 Å is passed over, so the easiest way in may be lower. It lay 3.4 Å from the slab, and at -0.36 eV against the free molecule in rev-vdW-DF2. So no clear barrier over the gas was seen, but the potential may hide one further in.", "in_rev-vdW-DF2": {"bonded": "H to 1 Ir", "bonds_to_the_slab_Å": {"H5–Ir(s)": [1.72]}, "own_bonds_Å": {"Si1–H2": 1.48, "Si1–H3": 1.48, "Si1–H4": 1.48, "Si1–H5": 1.67}, "bader_charge_e": 0.46, "bader_charges_e": {"Si1": 2.59, "H2": -0.58, "H3": -0.58, "H4": -0.58, "H5": -0.39}, "work_function_eV": {"the_layer_alone": 8.56, "with_it": 7.39}, "wavenumbers_cm-1": "97 97 142 225 359 362 613 615 779 902 903 1856 2217 2267 2268", "to_the_nearest_spectators_Å": ["Si1–F(l) 3.12", "Si1–F(l) 3.13", "Si1–F(l) 3.13"], "structure_Å": "Si1 0.00 0.00 3.40; H2 0.00 -1.44 3.70; H3 1.25 0.72 3.70; H4 -1.25 0.73 3.70; H5 0.00 0.00 1.73; Ir(s) -0.01 0.00 0.00; F(l) 2.74 -0.02 1.89; F(l) -1.38 -2.38 1.90; F(l) -2.74 -0.02 1.89"}, "notes": ["On the clean face it relaxed to SiH* + 3 H*."], "doubts": ["Some of these results are doubtful; see the notes after them."], "notes_on_the_results": {"doubts": ["In rev-vdW-DF2 1 of 3 starts of SiH4* didn't stay as they were. The lowest of those became SiH2* + 2 H*, 3.34 eV below the given state, which may be short-lived.", "On PET-MAD 8 of 56 starts of SiH4* broke up, so it may split where it reaches the slab, as most of those starts put it in a ready hole in the layer. Its state is only the lowest that stayed whole."]}, "run_times": ["a search for a fragment's layers with the learned potential PET-MAD (118 atoms): 2,085 s on 16 vCPUs (AMD EPYC).", "anneals by molecular dynamics, and relaxations with a learned potential, and not DFT (110 atoms): 94 s on one shared H100.", "relaxations with a learned potential, and not DFT, 2 runs (110 to 115 atoms): 1 s each on one shared H100.", "rev-vdW-DF2 relaxation of a slab in our DFT code, 7 runs (110 to 115 atoms): 66 to 1,823 s each on 16 vCPUs (AMD EPYC, Intel Xeon).", "rev-vdW-DF2 single point on a slab in our DFT code, with a search for lower electronic states, 7 runs (110 to 115 atoms): 51 to 1,777 s each on 16 vCPUs (AMD EPYC, Intel Xeon).", "a search for a fragment's poses with the learned potential PET-MAD (101 atoms): 198 s on 16 vCPUs (AMD EPYC).", "a search for a fragment's poses among spectators with the learned potential PET-MAD (115 atoms): 721 s on 16 vCPUs (AMD EPYC).", "r²SCAN+rVV10 single point on a slab in our DFT code, with a search for lower electronic states, 4 runs (110 to 115 atoms): 255 to 512 s each on 16 vCPUs (AMD EPYC, Intel Xeon).", "optB88-vdW single point on a slab in our DFT code, with a search for lower electronic states, 4 runs (110 to 115 atoms): 133 to 404 s each on 16 vCPUs (Intel Xeon).", "RPBE single point on a slab in our DFT code, with a search for lower electronic states, 4 runs (110 to 115 atoms): 77 to 82 s each on 16 vCPUs (AMD EPYC).", "rev-vdW-DF2 force constants of an adsorbate by finite differences in our DFT code (115 atoms): 850 s on 16 vCPUs (AMD EPYC).", "rev-vdW-DF2 relaxation with a molecule's height held in our DFT code, with the learned potential PET-MAD choosing the steps, 2 runs (115 atoms): 191 to 269 s each on 16 vCPUs (Intel Xeon)."]}